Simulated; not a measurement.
{"title": "Selective deposition: binding and first reactions of Mo(CO)₆ [hexacarbonylmolybdenum] on amorphous TiO₂ with 4.1 OH per nm²", "notation": "A star marks what is bound to the surface. CO is carbonyl.", "series": [{"series": "Selective deposition: Mo(CO)₆ [hexacarbonylmolybdenum] on each surface", "what_changes": "the surface"}, {"series": "Selective deposition: each precursor on amorphous TiO₂ with 4.1 OH per nm²", "what_changes": "the precursor"}], "method": {"slab": "The slab is a free film of fixed area, which a learned potential quenched from the melt and r²SCAN+rVV10 relaxed. Its lower part is held, and its back is bare. r²SCAN+rVV10 chose the places of three split water molecules on top, and found none of the potential's annealed forms lower. For this record DFT relaxed all but the 47 held atoms of the slab's 117 (Ti₃₆H₆O₇₅), in a periodic cell of 13.00 by 13.00 Å at 120° (1.46 nm²) that is 32.5 Å high.", "dft": "Plane-wave PAW DFT, with a cutoff of 540 eV (around which the plane waves fade out), the Γ point alone, Gaussian smearing of 0.01 eV and a dipole correction. Each gas is one molecule in a box, at the same cutoff. Structures were converged on r²SCAN+rVV10's own forces, to 0.03 eV/Å unless a doubt says otherwise, by our optimiser, in which a learned potential only chooses the next point. Each energy is then a single point with a search for lower electronic states, magnetic ones included. The values in HSE06-D3(BJ), optB88-vdW, rev-vdW-DF2 and ωB97M-V are such single points on r²SCAN+rVV10's structures, and not those methods' own minima or saddles.", "search_for_poses": "Poses of the whole molecule were proposed by the learned potential PET-MAD-S 1.6.0 and another learned potential, from 240 starts and by brief heating. DFT relaxed 6 of the lowest. The bound state is the lowest that stayed whole, of those and of the reactions' own starts, and a lower one may exist.", "search_for_reactions": "The sorts of reaction were chosen by rule, from the molecule's groups and the face's sites. Each was searched with the potential PET-MAD (PET-MAD-S 1.6, learned from r²SCAN without spin), with D3(BJ) added, from many docked starts at a few sites of each kind and from the lowest poses, by climbing from half-made bonds and by driving them. A second search with a learned potential proposed further paths. DFT followed the likeliest paths of the likeliest sorts, going by their tops and by how firmly their products are held. A product is its own path's, and a lower one may lie at another site. A saddle has a negative curvature in DFT, and was followed down on both sides. No barrier was searched for between the gas, the bound state and a path's own start. A lower path, or another reaction altogether, may exist.", "warnings": "The optimiser's points go through the program's interface for dynamics, which can warn of a trajectory's energy whenever the search jumps to an unrelated structure. A real change of electronic state at a given structure shows against its single point, and is then listed as a doubt.", "states": "All of these are r²SCAN+rVV10's, unless a key names another method. An atom's number is its place in the cell, and a bonded neighbour is any atom within about 1.3 times the sum of the covalent radii, which at a saddle can be a mere contact. Energies count from the surface before the step, with any arriving gas far away. An imaginary wavenumber is from DFT's curvature along a direction that the optimiser's model gave, so its size is a lower limit. A slab's gap and edges are those of the whole thin slab at its k-points, surface states and underside included, so they aren't the material's own. Where a molecule has no bound empty level, its LUMO is a state of its box. The dipole is the whole cell's, and is positive where its positive end is on top. Lists of vibrations hold the other atoms still, and so can give a smaller imaginary one. Positions are those of the molecule and the atoms that hold it, with the vacuum along +z."}, "known_errors": ["This method's transition states missed our check against measurements: r²SCAN+rVV10 put 18 of 19, mostly of small molecules on silicon and metals, lower against the gas than experiments do, and was off by 0.38 eV on average (76% of their mean size, or 3.7 decades in a rate at 250 °C), and rev-vdW-DF2 by 0.30 eV (59%). A second check judged r²SCAN+rVV10's mean errors by pass marks that we fixed beforehand. Its measurements are mostly of small molecules, and its desorptions mostly of weakly bound ones, near 200 K. The 55 free-energy barriers to desorption from metals were 22% off, mostly too high, which passes, but is no better than guessing one value for all (rev-vdW-DF2 was 30% off, mostly too low, and misses). Without Au and Ag r²SCAN+rVV10's error is 32%, which would miss. The 31 on bare oxides and graphite were 18% off, which passes (rev-vdW-DF2 was 29% off, and misses). The 20 prefactors of desorption were 1.5 decades off, mostly too high, which only just passes, but is no better than guessing one value for all. The 16 free-energy barriers to a first reaction on metals were 26% off, mostly too low, which misses (rev-vdW-DF2 was 26% off, mostly too low, and misses). The 14 free-energy barriers to a layer's decomposition on metals were 51% off, mostly too high, which misses, and is no better than guessing one value for all (rev-vdW-DF2 was 50% off, and misses). The worst was four times too high, in a perfect layer that left its fragments no free site, and 3 more layers gave no value. The 10 chances that a precursor reacts at a collision were 4.2 decades off, too high in 8, which misses, and is no better than guessing one value for all (rev-vdW-DF2 was 4.0 decades off, too high in 8, and misses). About half of those references are our estimates from the dose that saturates a face, whereas the calculation is for its best site. The 12 chances that H₂ or CH₄ reacts at a collision with a metal were 1.6 decades off, too high in 12, which passes (rev-vdW-DF2 was 1.0 decades off, too high in 10, and passes). The 43 full layers' densities were 27% off, which misses. On metals the outcome was right for 42 of 43 molecules that react on heating, and 18 of 27 that leave whole, which misses. Another 5 of its slowest cases hadn't ended. No rate was checked for a precursor of Mo, Ru or Hf, on a native oxide, or for any precursor on a layer.", "In r²SCAN+rVV10, 39 bound states moved by 0.02 eV on average (1% of the binding), and by 0.2 eV at most. The tops of 34 fastest reactions moved by 0.11 eV (11% of the barrier): four were lower by 0.1 to 0.5 eV, and three were higher, the worst by 0.8 and 1.2 eV. Once a slower reaction's top fell by 0.5 eV, which made it the fastest. Both searches share their potentials and their rules for sites, so they can miss the same path.", "Outside the rates, energies are electronic ones, extrapolated to no smearing, with no zero-point, thermal or entropy terms and no spin–orbit coupling. They hold for this slab and coverage, and the slab's size wasn't varied for this case.", "The face is one ideal slab, without steps, defects or impurities other than any that its description names, and it carries one such molecule in each cell.", "These are calculated steps on ideal slabs, and no forecast of whether or where a film grows, even where the methods agree. A rule that we built on such steps called 22 of 50 published cases of selective deposition rightly (44%), where always saying “no selectivity” gets 25."], "binding": {"value": {"quantity": "adsorption energy, which is negative where it binds. With its sign turned it's the barrier to desorption, if none lies in the way of adsorption", "eV": {"r²SCAN+rVV10": -0.71, "HSE06-D3(BJ)": -0.93, "optB88-vdW": -0.84, "rev-vdW-DF2": -0.53, "ωB97M-V": -0.74}, "agreement": "The slab's 5 methods with dispersion agree on the sign, and span 0.40 eV, or 56% of r²SCAN+rVV10's value."}, "relaxed_poses_above_the_lowest_in_r²SCAN+rVV10_eV": "0.00, 0.00, 0.00, 0.03, 0.05, 0.05. These are the relaxations' own energies, before any search for a lower magnetic state.", "held_by": "no bond or hydrogen bond, going by distances", "shortest_distances_Å": {"its O to the face's Ti": 3.14}, "states": {"the surface alone": {"bonded_neighbours_Å": {"Ti82": "O93 1.79, O92 1.80, O86 1.89, O42 2.02, O83 2.11", "Ti94": "O62 1.79, O74 1.85, O92 1.87, O53 1.94, O83 2.07"}, "bader_charges_e": {"Ti82": 2.28, "Ti94": 2.29}, "gap_eV": {"r²SCAN+rVV10": 3.22, "HSE06-D3(BJ)": 4.4}, "band_edges_from_the_vacuum_eV": {"r²SCAN+rVV10": {"highest_filled": -7.81, "lowest_empty": -4.6}, "HSE06-D3(BJ)": {"highest_filled": -8.55, "lowest_empty": -4.15}}, "dipole_e_Å": 0.3}, "the free molecule": {"bonded_neighbours_Å": {"Mo118": "C127 2.05, C119 2.05, C125 2.05, C123 2.05, C121 2.05, C129 2.05", "O122": "C121 1.14"}, "bader_charges_e": {"Mo118": 1.45, "O122": -1.18}, "homo_lumo_gap_eV": {"r²SCAN+rVV10": 3.91, "HSE06-D3(BJ)": 4.64}}, "the bound molecule": {"bonded_neighbours_Å": {"Ti82": "O93 1.78, O92 1.81, O86 1.89, O42 2.03, O83 2.09", "Ti94": "O62 1.79, O74 1.85, O92 1.87, O53 1.93, O83 2.07", "Mo118": "C121 2.03, C119 2.04, C125 2.06, C129 2.06, C123 2.06, C127 2.06", "O122": "C121 1.14"}, "bader_charges_e": {"Ti82": 2.28, "Ti94": 2.29, "Mo118": 1.46, "O122": -1.21, "sum over the atoms from the gas": -0.02}, "gap_eV": {"r²SCAN+rVV10": 2.2, "HSE06-D3(BJ)": 2.97}, "dipole_e_Å": 0.39}}, "vibrations": {"method": "r²SCAN+rVV10, harmonic, with imaginary wavenumbers written as negative", "moving_atoms": "C6MoO6", "zero_point_energy_less_the_reactants_eV": 0.02, "wavenumbers_per_cm": [2163, 2072, 2064, 2048, 2029, 2005, 621, 618, 615, 529, 526, 525, 483, 483, 481, 436, 419, 407, 390, 389, 384, 341, 340, 337, 139, 94, 91, 87, 82, 78, 69, 63, 59, 45, 35, 31, 29, 16, 13]}, "positions_Å": "O42 8.37 2.62 14.13; O53 4.67 5.60 12.35; O62 3.25 4.04 14.24; O74 4.32 6.73 14.62; Ti82 7.46 4.19 15.06; O83 6.31 3.92 13.33; O86 8.13 3.22 16.54; O92 5.88 4.82 15.67; O93 8.54 5.60 15.00; Ti94 4.76 4.99 14.18; Mo118 3.35 1.53 18.13; C119 2.58 -0.07 17.13; O120 2.18 -0.98 16.56; C121 4.59 1.83 16.55; O122 5.31 1.99 15.67; C123 4.76 0.33 19.02; O124 5.55 -0.32 19.53; C125 1.93 2.77 17.28; O126 1.14 3.45 16.83; C127 2.08 1.22 19.72; O128 1.37 1.04 20.60; C129 4.22 3.16 19.05; O130 4.74 4.05 19.53"}, "reactions": [{"sort": "loss of its CO to the gas", "equation": "Mo(CO)₆ → Mo(CO)₅* + CO", "reacting_bonds": {"where_the_path's_search_began": "at an OH bonded to one Ti", "bonds_to_form": ["Mo118–O109"], "bonds_to_break": ["Mo118–C119"]}, "outcome": "One saddle was found on the path.", "values": [{"quantity": "barrier, from the bound molecule to the highest saddle", "eV": {"r²SCAN+rVV10": 1.27, "HSE06-D3(BJ)": 1.38, "optB88-vdW": 1.32, "rev-vdW-DF2": 1.29, "ωB97M-V": 1.3}, "agreement": "The slab's 5 methods with dispersion span 0.11 eV, or 9% of r²SCAN+rVV10's value."}, {"quantity": "energy of the highest saddle, from the reactants apart", "eV": {"r²SCAN+rVV10": 0.56, "HSE06-D3(BJ)": 0.46, "optB88-vdW": 0.49, "rev-vdW-DF2": 0.76, "ωB97M-V": 0.56}, "agreement": "The slab's 5 methods with dispersion agree on the sign, and span 0.30 eV, or 54% of r²SCAN+rVV10's value."}, {"quantity": "reaction energy with all the products on the surface, from the reactants apart", "eV": {"r²SCAN+rVV10": -0.02, "HSE06-D3(BJ)": -0.15, "optB88-vdW": -0.05, "rev-vdW-DF2": 0.23, "ωB97M-V": -0.12}, "agreement": "The slab's 5 methods with dispersion disagree on the sign, and span 0.38 eV."}, {"quantity": "reaction energy with the by-product in the gas, from the reactants apart", "eV": {"r²SCAN+rVV10": 0.21, "HSE06-D3(BJ)": 0.1, "optB88-vdW": 0.19, "rev-vdW-DF2": 0.42, "ωB97M-V": 0.09}, "agreement": "The slab's 5 methods with dispersion agree on the sign, and span 0.33 eV, or 157% of r²SCAN+rVV10's value."}, {"quantity": "desorption energy of the by-product, which includes the surface's relaxation afterwards, with no barrier searched for", "eV": {"r²SCAN+rVV10": 0.23, "HSE06-D3(BJ)": 0.24, "optB88-vdW": 0.25, "rev-vdW-DF2": 0.19, "ωB97M-V": 0.22}, "agreement": "The slab's 5 methods with dispersion agree on the sign, and span 0.06 eV, or 26% of r²SCAN+rVV10's value."}], "states": [{"state": "the path's start", "is": "a minimum", "energy_eV": -0.63, "lengths_Å": {"Mo118–O109": 4.23, "Mo118–C119": 2.06}, "bonded_neighbours_Å": {"O109": "H110 0.97, Ti67 1.81", "Mo118": "C127 2.02, C123 2.05, C129 2.05, C119 2.06, C121 2.07, C125 2.07", "C119": "O120 1.14, Mo118 2.06"}, "bader_charges_e": {"O109": -1.15, "Mo118": 1.46, "C119": 0.95, "sum over the atoms from the gas": -0.01}, "gap_eV": {"r²SCAN+rVV10": 2.23, "HSE06-D3(BJ)": 3.01}, "dipole_e_Å": 0.49, "other_bonds_since_the_reactants": "Ti100–O128 formed"}, {"state": "the saddle", "is": "a saddle", "energy_eV": 0.56, "lengths_Å": {"Mo118–O109": 2.76, "Mo118–C119": 2.76}, "angles_deg": {"C119–Mo118–O109": 63}, "imaginary_wavenumber_per_cm": 127, "bonded_neighbours_Å": {"O109": "H110 0.97, Ti67 1.84", "Mo118": "C129 1.93, C127 2.01, C123 2.05, C121 2.06, C125 2.07", "C119": "O120 1.13"}, "bader_charges_e": {"O109": -1.19, "Mo118": 1.46, "C119": 1.12}, "gap_eV": {"r²SCAN+rVV10": 1.45, "HSE06-D3(BJ)": 2.24}, "dipole_e_Å": 0.29, "other_bonds_since_the_reactants": "Ti100–O128 formed"}, {"state": "the path's end", "is": "a minimum", "energy_eV": -0.02, "lengths_Å": {"Mo118–O109": 2.27, "Mo118–C119": 3.91}, "bonded_neighbours_Å": {"O109": "H110 0.97, Ti67 1.87, Mo118 2.27", "Mo118": "C129 1.96, C127 1.99, C123 2.05, C125 2.06, C121 2.08, O109 2.27", "C119": "O120 1.12"}, "bader_charges_e": {"O109": -1.24, "Mo118": 1.49, "C119": 1.2}, "gap_eV": {"r²SCAN+rVV10": 1.35, "HSE06-D3(BJ)": 2.16}, "dipole_e_Å": 0.24, "other_bonds_since_the_reactants": "Ti100–O128 formed"}, {"state": "the surface after the step", "is": "a minimum", "lengths_Å": {"Mo118–O109": 2.28}, "bonded_neighbours_Å": {"O109": "H110 0.98, Ti67 1.87, Mo118 2.28", "Mo118": "C129 1.96, C127 1.98, C125 2.05, C123 2.06, C121 2.09, O109 2.28"}, "bader_charges_e": {"O109": -1.22, "Mo118": 1.48}, "gap_eV": {"r²SCAN+rVV10": 1.3, "HSE06-D3(BJ)": 2.11}, "band_edges_from_the_vacuum_eV": {"r²SCAN+rVV10": {"highest_filled": -6.08, "lowest_empty": -4.78}, "HSE06-D3(BJ)": {"highest_filled": -6.44, "lowest_empty": -4.32}}, "dipole_e_Å": 0.14, "other_bonds_since_the_reactants": "Ti100–O128 formed"}, {"state": "the leaving gas", "is": "a molecule of CO", "bonded_neighbours_Å": {"C119": "O120 1.13"}, "bader_charges_e": {"C119": 1.21}, "homo_lumo_gap_eV": {"r²SCAN+rVV10": 7.82, "HSE06-D3(BJ)": 9.19}}], "vibrations_at_its_top": {"method": "r²SCAN+rVV10, harmonic, with imaginary wavenumbers written as negative", "moving_atoms": "C6HMoO7", "zero_point_energy_less_the_reactants_eV": -0.01, "wavenumbers_per_cm": [3634, 2148, 2113, 2058, 2028, 1995, 1935, 720, 639, 614, 611, 582, 563, 551, 539, 510, 501, 477, 456, 407, 401, 391, 376, 364, 339, 285, 241, 196, 163, 148, 116, 96, 93, 90, 85, 73, 69, 63, 58, 44, 35, 34, 26, 18, -133]}, "positions_Å": {"the saddle": "Ti67 4.97 7.56 16.13; Ti100 -0.34 8.24 15.33; O109 4.86 6.47 17.61; H110 5.40 5.66 17.52; Mo118 2.71 5.03 18.58; C119 5.05 3.63 18.16; O120 5.37 2.54 18.18; C121 3.20 3.93 20.25; O122 3.30 3.32 21.22; C123 2.33 3.37 17.45; O124 2.01 2.46 16.84; C125 2.94 6.77 19.68; O126 3.01 7.75 20.26; C127 1.71 6.10 17.21; O128 0.90 6.65 16.58; C129 0.92 4.79 19.28; O130 -0.15 4.65 19.68", "the surface after the step": "Ti67 5.01 7.59 16.12; Ti100 -0.30 8.20 15.38; O109 5.07 6.43 17.58; H110 5.54 5.63 17.28; Mo118 3.10 5.81 18.55; C121 4.11 5.23 20.28; O122 4.54 4.88 21.28; C123 3.26 3.93 17.74; O124 3.28 2.88 17.29; C125 2.88 7.72 19.29; O126 2.69 8.78 19.68; C127 1.78 6.29 17.16; O128 0.84 6.51 16.50; C129 1.48 5.24 19.51; O130 0.52 4.92 20.05"}}], "rates": {"about": "Rates are by transition-state theory, from each named method's energies on r²SCAN+rVV10's structures, with a value for each temperature. The spread is the range of the methods' logarithms. rev-vdW-DF2 and optB88-vdW are close kin, so their agreement shows little. Gases are ideal, with their translation, rigid rotation, symmetry number and spin. Calculated vibrations are r²SCAN+rVV10's harmonic ones, of the whole molecule and of the surface's light atoms that it engages. A small imaginary one counts as real, and any under 50 cm⁻¹ is raised to that. Every site is taken to cover 0.2 nm², to match the calculated one, to ignore its neighbours and to trap each molecule that strikes it while it's empty. Desorption follows from that by detailed balance. “At once” marks a constant over kT/h, about 10¹³ s⁻¹, where this theory fails and no spread is given. A reaction's rate is how fast an unreacted site is converted for good, if that were its only reaction. A product can fall back until its by-product leaves, or until a further step uses it up, which is assumed to take a second. Only the time that a site spends unreacted is counted, so a rate can exceed that step's. The rate includes the wait for a molecule, so it can't exceed the collisions, and methods that all reach that limit may still differ on the barrier. Tunnelling, other conformers and a weakly bound molecule's free gliding are left out, so the spread isn't the whole error. These are single steps on an ideal face, and not rates of growth.", "celsius": [150, 250, 350, 450], "gas_pressure_Pa": 10, "log10_collisions_with_a_site_per_second": [4.2, 4.2, 4.1, 4.1], "the_whole_molecule": {"vibrations": "calculated", "entropy_of_adsorption_J_per_mol_K_at_250_C_and_1_bar": -171, "desorption": {"log10_prefactor_per_second_at_250_C": 16.9, "arrhenius_activation_energy_eV_at_250_C": {"r²SCAN+rVV10": 0.6, "rev-vdW-DF2": 0.42, "optB88-vdW": 0.73, "HSE06-D3(BJ)": 0.82, "ωB97M-V": 0.63}, "log10_rate_constant_per_second": {"r²SCAN+rVV10": [9.7, 11.1, 12.0, 12.6], "rev-vdW-DF2": [11.8, 12.8, "at once", "at once"], "optB88-vdW": [8.2, 9.9, 11.0, 11.7], "HSE06-D3(BJ)": [7.1, 9.0, 10.2, 11.1], "ωB97M-V": [9.3, 10.8, 11.7, 12.4], "spread": [4.7, 3.8, null, null]}}, "log10_share_of_sites_taken_if_it_did_not_react": {"r²SCAN+rVV10": [-5.5, -6.9, -7.9, -8.6], "rev-vdW-DF2": [-7.6, -8.7, -9.3, -9.8], "optB88-vdW": [-4.0, -5.7, -6.8, -7.7], "HSE06-D3(BJ)": [-2.9, -4.8, -6.1, -7.0], "ωB97M-V": [-5.1, -6.6, -7.6, -8.3], "spread": [4.7, 3.9, 3.2, 2.8]}}, "reactions": [{"equation": "Mo(CO)₆ → Mo(CO)₅* + CO", "vibrations": "calculated", "over_its_transition_state_from_the_bound_molecule": {"log10_prefactor_per_second_at_250_C": 12.7, "arrhenius_activation_energy_eV_at_250_C": {"r²SCAN+rVV10": 1.25, "rev-vdW-DF2": 1.28, "optB88-vdW": 1.31, "HSE06-D3(BJ)": 1.37, "ωB97M-V": 1.29}, "log10_rate_constant_per_second": {"r²SCAN+rVV10": [-2.2, 0.6, 2.6, 4.0], "rev-vdW-DF2": [-2.5, 0.4, 2.4, 3.8], "optB88-vdW": [-2.9, 0.1, 2.1, 3.6], "HSE06-D3(BJ)": [-3.6, -0.5, 1.6, 3.2], "ωB97M-V": [-2.6, 0.3, 2.3, 3.7], "spread": [1.4, 1.1, 1.0, 0.8]}}, "log10_reverse_rate_constant_per_second": {"r²SCAN+rVV10": [5.3, 6.6, 7.5, 8.1], "rev-vdW-DF2": [5.8, 7.0, 7.8, 8.4], "optB88-vdW": [5.7, 6.9, 7.8, 8.4], "HSE06-D3(BJ)": [5.0, 6.3, 7.3, 7.9], "ωB97M-V": [4.1, 5.6, 6.6, 7.4], "spread": [1.7, 1.4, 1.2, 1.0]}, "desorption_of_its_by_product": {"log10_rate_constant_per_second": {"r²SCAN+rVV10": [12.7, "at once", "at once", "at once"], "rev-vdW-DF2": ["at once", "at once", "at once", "at once"], "optB88-vdW": [12.5, 12.9, "at once", "at once"], "HSE06-D3(BJ)": [12.6, 13.0, "at once", "at once"], "ωB97M-V": [12.9, "at once", "at once", "at once"]}}, "log10_chance_that_a_colliding_molecule_reacts_before_it_leaves": {"r²SCAN+rVV10": [-11.9, -10.5, -9.4, -8.7], "rev-vdW-DF2": [-14.4, -12.4, -11.1, -10.1], "optB88-vdW": [-11.1, -9.8, -8.9, -8.2], "HSE06-D3(BJ)": [-10.7, -9.5, -8.6, -8.0], "ωB97M-V": [-11.9, -10.5, -9.4, -8.7], "spread": [3.7, 2.9, 2.5, 2.1]}, "log10_rate_per_site_per_second": {"r²SCAN+rVV10": [-7.7, -6.3, -5.3, -4.6], "rev-vdW-DF2": [-10.2, -8.3, -7.0, -6.0], "optB88-vdW": [-6.9, -5.6, -4.7, -4.1], "HSE06-D3(BJ)": [-6.5, -5.3, -4.5, -3.9], "ωB97M-V": [-7.7, -6.3, -5.3, -4.6], "spread": [3.7, 3.0, 2.5, 2.1]}}]}, "notes_on_the_results": {"doubts": ["This is one patch of 1.5 nm² of one glass, whose sites differ from each other and from other patches'. It has a hollow about 5 Å deep. In r²SCAN+rVV10 its three water molecules gain 1.35, 1.05 and 0.44 eV in turn, so the last is too weakly bound to stay even in moist air, and the second would probably desorb in a hot, dry reactor."]}, "run_times": ["placing of the adsorbate's starts, by geometry alone: 3 s on 4 vCPUs (AMD EPYC).", "relaxations with a learned potential, and not DFT, 2 runs (130 atoms): 3 to 64 s each on one shared H100.", "anneals by molecular dynamics, and relaxations with a learned potential, and not DFT, 2 runs (128 to 130 atoms): 38 to 56 s each on one shared H100.", "search for poses with the learned potential PET-MAD-S 1.6.0 and D3 (130 atoms): 2,424 s on 16 vCPUs (AMD EPYC).", "r²SCAN+rVV10 relaxation, with the learned potential PET-MAD choosing the steps, 10 runs (117 to 130 atoms): 49 to 225 s each on 16 vCPUs (AMD EPYC, Intel Xeon).", "r²SCAN+rVV10 single point, with a search for lower electronic states, 8 runs (117 to 130 atoms): 99 to 169 s each on 16 vCPUs (AMD EPYC, Intel Xeon).", "r²SCAN+rVV10 relaxation of a molecule in the DFT code, with the learned potential PET-MAD choosing the steps, 2 runs (2 to 13 atoms): 22 to 85 s each on 8 vCPUs (AMD EPYC).", "r²SCAN+rVV10 single point of a molecule in the DFT code, with a search for lower electronic states, 2 runs (2 to 13 atoms): 21 to 46 s each on 8 vCPUs (AMD EPYC).", "search for the step's paths with the learned potential PET-MAD and D3(BJ) (130 atoms): 4,229 s on 16 vCPUs (AMD EPYC).", "first guesses at the step's saddles with the learned potential PET-MAD and D3(BJ) (130 atoms): 669 s on 16 vCPUs (AMD EPYC).", "searches for saddles and their ends with a learned potential, and not DFT, 3 runs (130 atoms): 34 to 202 s each on one shared H100.", "turning groups about their bonds, with no energies: 2 s on 4 vCPUs (Intel Xeon).", "checks of the proposed structures with the learned potential PET-MAD and D3(BJ) (130 atoms): 338 s on 8 vCPUs (AMD EPYC).", "r²SCAN+rVV10 search for saddles and their ends in the DFT code, with the learned potential PET-MAD choosing the steps (130 atoms): 2,720 s on 16 vCPUs (AMD EPYC).", "rev-vdW-DF2 single point of a molecule in the DFT code, with a search for lower electronic states, 2 runs (2 to 13 atoms): 17 to 25 s each on 8 vCPUs (AMD EPYC).", "optB88-vdW single point of a molecule in the DFT code, with a search for lower electronic states, 2 runs (2 to 13 atoms): 16 to 25 s each on 8 vCPUs (AMD EPYC).", "HSE06-D3(BJ) single point of a molecule in the DFT code, with a search for lower electronic states (13 atoms): 9 s on one H200.", "ωB97M-V single point of a molecule in the DFT code, with a search for lower electronic states (13 atoms): 17 s on one H200.", "HSE06-D3(BJ) single point of a molecule in the DFT code, with a search for lower electronic states (2 atoms): 17 s on 8 vCPUs (AMD EPYC).", "ωB97M-V single point of a molecule in the DFT code, with a search for lower electronic states (2 atoms): 36 s on 8 vCPUs (AMD EPYC).", "rev-vdW-DF2 single point, with a search for lower electronic states, 2 runs (117 to 130 atoms): 51 to 60 s each on 16 vCPUs (AMD EPYC).", "optB88-vdW single point, with a search for lower electronic states, 2 runs (117 to 130 atoms): 52 to 58 s each on 16 vCPUs (AMD EPYC).", "HSE06-D3(BJ) single point, with a search for lower electronic states, 2 runs (117 to 130 atoms): 21 to 23 s each on one H200.", "ωB97M-V single point, with a search for lower electronic states, 2 runs (117 to 130 atoms): 44 to 54 s each on one H200.", "rev-vdW-DF2 single points on 4 structures in the DFT code, with a search for lower electronic states (130 atoms): 243 s on 16 vCPUs (AMD EPYC).", "optB88-vdW single points on 4 structures in the DFT code, with a search for lower electronic states (130 atoms): 250 s on 16 vCPUs (AMD EPYC).", "HSE06-D3(BJ) single points on 4 structures in the DFT code, with a search for lower electronic states (130 atoms): 79 s on one H200.", "ωB97M-V single points on 4 structures in the DFT code, with a search for lower electronic states (130 atoms): 252 s on one H200.", "r²SCAN+rVV10 force constants by finite differences in the DFT code, 7 runs (117 to 130 atoms): 159 to 1,255 s each on 16 vCPUs (AMD EPYC, Intel Xeon).", "r²SCAN+rVV10 force constants by finite differences in the DFT code, 2 runs (2 to 13 atoms): 36 to 432 s each on 8 vCPUs (AMD EPYC)."]}